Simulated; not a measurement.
{"formula": "AgHgBrF2", "space_group": "P2_1/m", "property": "Bader charges", "method": {"name": "r²SCAN+rVV10, with Bader's analysis of the density", "program": "our DFT code", "known_error": "In our tests on over 100 crystals, our DFT code's and VASP's mean charges of an element differed by 0.01 e in the median, and by about 0.3 e at most, in perchlorates, where our DFT code's match a calculation with all the electrons."}, "notes": ["A Bader charge is not an oxidation state: in a salt it's usually smaller, and in an alloy it also counts how the atoms share the space.", "Our own script averages the atoms' charges, and gives any maximum of the density on a bond between two like atoms of a non-metal or metalloid to those atoms.", "The values leave out spin–orbit coupling.", "The remaining notes are on the crystal's structure and ground state.", "r²SCAN+rVV10 puts Cu's and Ag's filled d levels too high, so such a compound's gap is typically 1 to 2 eV too narrow, and can close."], "values": {"mean_charges_e": {"Ag": 0.71, "Hg": 1.06, "Br": -0.34, "F": -0.72}, "mean_basin_volumes_Å3": {"Ag": 19.6, "Hg": 20.1, "Br": 29.4, "F": 12.6}}, "structure": {"cell": {"a": 6.101, "b": 4.205, "c": 7.629, "beta": 105.5}, "sites": [["Ag", "2e", 0.2341, 0.25, 0.4401], ["Hg", "2e", 0.1919, 0.25, 0.9036], ["Br", "2e", 0.5327, 0.25, 0.7737], ["F", "2e", 0.0097, 0.25, 0.1172], ["F", "2e", 0.9448, 0.25, 0.6164]], "relaxed_in": "r²SCAN+rVV10", "starting_structure": "a calculated one from the Alexandria database"}, "ground_state": {"method": "r²SCAN+rVV10", "program": "our DFT code", "energy_above_hull_meV_per_atom": 52, "magnetic_order": "none"}, "run_times": {"this_property": ["Our DFT code, r²SCAN+rVV10 single point with Bader charges (10 atoms, 200 k-points): 39 s on 4 vCPUs (Intel Xeon)."]}}